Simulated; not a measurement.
{"capacitor": "A film of polar (Pca2₁) Hf₀.₅Zr₀.₅O₂ (001), 8 cation planes thick, at −1% strain, between Ti-ended TiN(111) electrodes", "model": "It's a periodic stack at 0 K, which starts as one domain with abrupt, coherent interfaces, though the search may move their outermost anions. One slab of the electrode joins the film's top to the next image's bottom, which shorts the capacitor. The cell's area is 77.7 Å², each plane has 6 of the film's cations, and the electrodes are strained onto it. The alloy is one ordered arrangement, with the same composition in every layer, so its gap can differ from a random alloy's. The strain is biaxial, and counted from the stress-free polar bulk. Below, the bulk is a crystal that is held at the film's lattice in the plane, and relaxed across it. Unless a change is named, the film starts stoichiometric, with each face ending in half of a plane of O, one for each outermost cation. Polarisation is counted from the cubic fluorite's, with every O kept between its two planes of cations.", "method": "Plane-wave PAW DFT in VASP 6.6.1 at 520 eV, with 2 irreducible k-points, Gaussian smearing of 0.15 eV and no spin. For each face the learned potential PET-MAD proposed structures, from a basin-hopping search of the registry and the outermost atoms' places, at one orientation of the electrode. Where it found several low ones, they were ranked by three DFT steps each, in a film of 6 cation planes whose middle was held as in the bulk. The whole stack's atoms and its third cell vector were then relaxed in r²SCAN+rVV10, with PET-MAD proposing the steps. Every other method is a single point on that structure. A barrier is the distance from the Fermi level to the film's band edge, extrapolated to its outermost cations along the straight line of the electrostatic potential at its middle's atoms, whose slope is the field. In a polar (001) fluorite that line is fitted with a tail from each face, which falls to 31% a plane, so its field is the one that the middle would have without the faces' distortions. r²SCAN+rVV10's edges are those of a crystal that repeats the film's middle, on a Γ-centred mesh and without spin–orbit coupling. Each other method's edges are those, moved by its difference from r²SCAN+rVV10 in the bulk. r²SCAN+rVV10, PBEsol, LDA and RPBE, whose gaps are too small, are each self-consistent in the whole stack, as is TASK, whose gap is wider. The values with HSE06's edges keep r²SCAN+rVV10's potential and Fermi level in the stack. The polarisation is the Berry phase of the crystal that repeats the middle, and the displacement field adds the electrons' response to the film's field, by PBEsol's optical permittivity. A layer's offset is null where it lacks a fifth or more of the bulk's anions. A contact is a pair within 1.2 times the sum of its covalent radii, and isn't a bond where anions lie between two metals.", "known_errors": "These ideal interfaces miss our marks against measured ones, which are rough, oxidised and full of defects. Our 52 barriers with HSE06's edges are a mean of 0.6 eV (28%) off, counting three that we couldn't calculate as wholly wrong, and their changes between electrodes 0.47 eV (94%), with 71% of signs right. In GaN the Fermi level always came out too near the valence band, by up to 1.2 eV. In our own tests, HSE06 in the whole stack differed from its edges alone by a mean of 0.15 eV, and by up to 0.7 (25%). An electrode twice as thick moved two stacks' barriers by up to 0.07 eV (3%), and Quantum ESPRESSO matched VASP's PBEsol barriers to a mean of 0.01 eV (under 1%). The barriers' changes on switching also miss our mark. Eight are a mean of 0.7 eV (130%) from measured ones, which is worse than guessing no change. SrRuO₃'s screening length on BaTiO₃ is 2.1 and 3.4 times two measured ones. An electrode twice as thick moved two stacks' changes by 0.05 eV (14 and 10%). Faces of nearly the same energy can have very different barriers, and the search can miss a lower one. Between HfO₂, Hf₀.₅Zr₀.₅O₂ and ZrO₂ on one electrode, beyond the usual shift between those films, 30% of the barriers differed by over 0.25 eV (14% of their mean), and the worst by 2.5 eV, which can reverse the change on switching. So such a difference may come from the face that was found, and not from the film or electrode.", "numerical_checks": "The relaxation took 8 DFT points, and left a largest force of 0.023 eV/Å. With the faces' tails fitted, r²SCAN+rVV10's voltage across the film, as the top's barrier less the bottom's, is 0.01 V, where a plain line gives -0.12. A single point with spin ended with moments of up to 0.29 µB, on Ti, and an energy 0.080 eV a cell lower. A finer k-mesh moves PBEsol's barriers by up to 0.014 eV (0.3% of its gap), and the voltage across the film from 0.046 to 0.055 V (by 19%). Spin moves r²SCAN+rVV10's barriers by up to 0.039 eV (0.8% of its gap), and the voltage across the film from 0.009 to 0.028 V.", "the_film's_bulk": {"lattice": "held at the film's in the plane", "atoms_in_its_cell": 12, "that_cell's_r²SCAN+rVV10_edges_A": [5.193, 4.985, 5.091], "angles_deg": [90.0, 90.0, 90.0], "gaps_eV": {"r²SCAN+rVV10": 4.61, "PBEsol": 4.03, "LDA": 3.98, "RPBE": 4.15, "TASK": 5.34, "HSE06": 5.77}, "the_polar_phase's_r²SCAN+rVV10_polarisation_across_the_film_uC_per_cm2": 57.8, "its_PBEsol_optical_permittivity": 5.23}, "the_electrodes": {"crystal": "rock-salt TiN", "face": "Ti-ended TiN(111)", "r²SCAN+rVV10_bulk_a_b_c_A": [4.222, 4.222, 4.222], "principal_strains_to_fit_the_film_percent": [0.4, 0.2], "atomic_planes": 7, "atoms_in_its_first_plane": {"Ti": 10}}, "on_switching": {"about": "The downward state is the upward one inverted. Each polarity has its own lowest interfaces, so these include any change in their bonding or registry, which a real electrode may not follow. The effective screening length is ε₀ times the barrier's change over the displacement field's, and is negative where that bonding outweighs the imperfect screening.", "either_electrode": {"electron_barrier_with_the_polarisation_pointing_away_less_towards_it_eV": {"r²SCAN+rVV10": -0.01, "PBEsol": -0.05, "LDA": -0.05, "RPBE": -0.03, "TASK": 0.02, "the_methods_agree_in_sign": "too close to tell", "PBEsol_on_a_finer_k-mesh": -0.05, "r²SCAN+rVV10_with_spin": -0.03}, "r²SCAN+rVV10_effective_screening_length_A": -0.001}}, "polarised_upwards": {"outcome": "It stays polar, with 99% of the bulk's polarisation across its middle.", "between_the_outermost_cation_planes_A": 17.73, "barriers_at_the_bottom_and_top_eV": {"HSE06's edges on r²SCAN+rVV10's line-up": {"for_electrons": [1.41, 1.42], "for_holes": [4.4, 4.39]}, "r²SCAN+rVV10": {"for_electrons": [1.0, 1.0], "for_holes": [3.65, 3.65]}, "PBEsol": {"for_electrons": [0.82, 0.87], "for_holes": [3.25, 3.21]}, "LDA": {"for_electrons": [0.78, 0.83], "for_holes": [3.24, 3.19]}, "RPBE": {"for_electrons": [0.87, 0.9], "for_holes": [3.33, 3.29]}, "TASK": {"for_electrons": [1.24, 1.21], "for_holes": [4.14, 4.17]}, "PBEsol_on_a_finer_k-mesh": {"for_electrons": [0.81, 0.86], "for_holes": [3.27, 3.21]}, "r²SCAN+rVV10_with_spin": {"for_electrons": [0.96, 0.98], "for_holes": [3.69, 3.66]}}, "upward_field_in_the_film_MV_per_cm": {"r²SCAN+rVV10": 0.0, "PBEsol": 0.3, "LDA": 0.3, "RPBE": 0.2, "TASK": -0.1}, "r²SCAN+rVV10_in_the_middle": {"upward_polarisation_of_its_structure_at_no_field_uC_per_cm2": 57.1, "upward_displacement_field_uC_per_cm2": 57.1, "strain_across_the_film_percent": -0.1}, "r²SCAN+rVV10_cation_planes_from_the_bottom": {"height_A": [0.0, 2.52, 5.07, 7.61, 10.16, 12.69, 15.25, 17.73], "cations'_offset_above_their_layer's_anions_A": [null, 0.28, 0.29, 0.29, 0.3, 0.3, 0.29, null], "that_offset_in_the_bulk_A": [0.3, 0.3, 0.3, 0.3, 0.3, 0.3, 0.3, 0.3], "states_at_the_Fermi_level_per_eV_and_cation": [0.21, 0.01, 0.0012, 0.00011, 0.00015, 0.0018, 0.024, 0.26], "cations'_mean_Bader_charge_e": [2.22, 2.66, 2.67, 2.67, 2.67, 2.67, 2.65, 1.84]}, "r²SCAN+rVV10_interfaces": {"bottom": {"outermost_cations_to_the_electrode's_first_plane_A": 2.79, "that_plane's_buckling_A": 0.16, "outermost_non-metals'_heights_beyond_those_cations_A": {"O": [1.4, 1.44, 1.5, 1.5, 1.67, 1.68]}, "contacts_from_the_film_to_the_electrode": [{"pair": "O–Ti", "per_nm2": 23.2, "shortest_and_mean_A": [2.06, 2.15]}, {"pair": "Zr–Ti", "per_nm2": 14.2, "shortest_and_mean_A": [2.92, 3.47]}, {"pair": "Hf–Ti", "per_nm2": 14.2, "shortest_and_mean_A": [2.93, 3.46]}], "Bader_charge_of_the_electrode's_nearer_half_e_per_nm2": 6.16, "outermost_non-metals'_mean_Bader_charges_e": {"O": -1.4}, "search": "PET-MAD relaxed 192 structures, and DFT tried 4. In J/m² over the chosen one they had 0.00, 0.08, 0.07, 0.05 in r²SCAN+rVV10, roughly, and 0.00, 0.01, 0.01, 0.07 on PET-MAD."}, "top": {"outermost_cations_to_the_electrode's_first_plane_A": 2.63, "that_plane's_buckling_A": 0.28, "outermost_non-metals'_heights_beyond_those_cations_A": {"O": [0.51, 0.51, 0.56, 1.15, 1.5, 1.5]}, "contacts_from_the_film_to_the_electrode": [{"pair": "O–Ti", "per_nm2": 15.5, "shortest_and_mean_A": [1.94, 2.13]}, {"pair": "Zr–Ti", "per_nm2": 15.5, "shortest_and_mean_A": [2.8, 3.37]}, {"pair": "Hf–Ti", "per_nm2": 14.2, "shortest_and_mean_A": [2.84, 3.34]}], "Bader_charge_of_the_electrode's_nearer_half_e_per_nm2": 4.35, "outermost_non-metals'_mean_Bader_charges_e": {"O": -1.33}, "search": "PET-MAD relaxed 192 structures, and DFT tried 4. In J/m² over the chosen one they had 0.03, 0.01, 0.08, 0.00 in r²SCAN+rVV10, roughly, and -0.43, -0.42, -0.39, 0.00 on PET-MAD."}}, "r²SCAN+rVV10_structure": {"formula": "O96Hf24Zr24Ti40N30", "cell_A": [[5.193, 0.0, 0.0], [0.005, 14.954, 0.0], [-2.145, -3.628, 30.322]], "only_these_atoms_are_printed": "those from 0.7 Å inside the outermost cations' planes to 3.7 Å outside", "atoms_x_y_z_A": "Ti 3.34 11.88 -2.88; Ti 0.76 10.39 -2.86; Ti 0.69 13.40 -2.84; Ti 0.74 4.46 -2.79; Ti 3.36 2.88 -2.79; Ti 3.21 14.87 -2.78; Ti 0.64 1.44 -2.76; Ti 3.26 8.93 -2.75; Ti 3.31 5.91 -2.74; Ti 0.73 7.40 -2.72; O 1.64 11.92 -1.68; O 4.24 10.47 -1.67; O 4.14 1.30 -1.50; O 1.42 14.83 -1.50; O 4.05 13.41 -1.44; O 1.42 8.98 -1.40; Hf 5.03 14.85 -0.05; Zr 2.52 2.41 -0.03; Zr 2.49 7.45 -0.03; Hf 5.11 4.88 -0.01; Hf 5.14 9.79 0.04; Zr 2.55 12.43 0.08; O 3.43 5.83 0.69; Hf 5.06 12.10 17.45; Zr 2.43 0.17 17.51; Hf 0.19 7.42 17.73; Zr 2.72 4.81 17.82; Zr 2.64 9.61 17.92; Hf 0.03 2.63 17.93; O 4.14 0.97 18.24; O 3.70 6.50 18.24; O 1.52 11.23 18.28; O 4.06 11.00 18.87; O 2.76 14.05 19.22; O 0.17 13.12 19.23; Ti 3.69 6.78 20.20; Ti 3.82 0.85 20.21; Ti 1.13 11.25 20.24; Ti 1.14 5.23 20.35; Ti 3.74 12.73 20.38; Ti 1.16 8.29 20.39; Ti 3.77 3.75 20.41; Ti 1.16 14.28 20.42; Ti 1.21 2.28 20.48; Ti 3.77 9.78 20.48"}}, "run_times": ["r²SCAN+rVV10 relaxation of the film's bulk crystal in VASP, 2 runs (12 atoms): 962 to 974 s each on 32 vCPUs (AMD EPYC).", "r²SCAN+rVV10, PBEsol, LDA, RPBE, TASK band edges of the film's bulk crystal in VASP (12 atoms): 90 s on 32 vCPUs (Intel Xeon).", "HSE06 band edges of the film's bulk crystal in VASP (12 atoms): 2,795 s on 32 vCPUs (AMD EPYC).", "r²SCAN+rVV10 Berry phases and PBEsol optical permittivity of the film's bulk crystal in VASP (12 atoms): 911 s on 32 vCPUs (AMD EPYC).", "r²SCAN+rVV10 relaxation of an electrode's bulk crystal in VASP (8 atoms): 752 s on 16 vCPUs (AMD EPYC).", "search for an interface's structure with the learned potential PET-MAD, 2 runs (142 atoms): 589 to 639 s each on 32 vCPUs (AMD EPYC).", "first relaxation of a capacitor with the learned potential PET-MAD, 8 runs (178 to 214 atoms): 18 to 53 s each on 8 vCPUs (AMD EPYC).", "r²SCAN+rVV10 relaxation of a capacitor in VASP, with steps from PET-MAD, 9 runs (178 to 214 atoms): 2,626 to 7,452 s each on 32 vCPUs (AMD EPYC, Intel Xeon).", "r²SCAN+rVV10 single point of a capacitor in VASP, with Bader charges by critic2 (214 atoms): 2,487 s on 32 vCPUs (AMD EPYC).", "PBEsol, LDA, RPBE single points of a capacitor in VASP (214 atoms): 3,250 s on 32 vCPUs (Intel Xeon).", "PBEsol single point of a capacitor in VASP (214 atoms): 4,972 s on 32 vCPUs (AMD EPYC).", "r²SCAN+rVV10 single point of a capacitor with spin in VASP (214 atoms): 7,571 s on 32 vCPUs (AMD EPYC).", "TASK single point of a capacitor in VASP (214 atoms): 2,017 s on 32 vCPUs (Intel Xeon).", "r²SCAN+rVV10 band edges and Berry phase of a crystal that repeats the film's middle in VASP (12 atoms): 105 s on 32 vCPUs (AMD EPYC)."]}